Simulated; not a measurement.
{"formula": "Sr2Rh4InAs3", "space_group": "P-4m2", "property": "optical response and colour of a metal", "method": {"name": "r²SCAN", "program": "dft", "known_error": "In our tests on 21 metals, its reflectance near 633 nm missed the measured one by 4 percentage points in the median, but by 19 to 28 in copper, TiN and AuAl₂, and in an earlier test by 38 in VN."}, "notes": ["The spectrum is that of independent particles, without local fields or spin–orbit coupling. The free electrons' damping isn't calculated, but taken as 0.1 eV. The transitions between bands are smeared by 0.1 eV, and their lifetimes, which would smooth peaks and dips, are left out.", "A reflectance is a flat surface's at normal incidence, and the colour is that of its mirror reflection in daylight. They and ε are means over polarisations. The film is free-standing and has that mean ε, and the sunlight is AM1.5G. The sphere is far smaller than the wavelength, and a value for a range is a mean over photon energy.", "The lowest plasmon is taken as the first energy at which ε₁ rises through zero with an ε₂ under 2, or under 5 if that zero is sharp. The strongest peak of energy loss can lie far higher. Over 8 eV ε₁ often grazes zero, so the plasmon can be many eV wide, and another zero could have counted. Its energy hasn't been tested against measurement."], "structure": {"cell": {"a": 4.265, "c": 10.603}, "sites": [["Sr", "2g", 0, 0.5, 0.246], ["Rh", "1a", 0, 0, 0], ["Rh", "1b", 0.5, 0.5, 0], ["Rh", "2g", 0, 0.5, 0.6441], ["In", "1c", 0.5, 0.5, 0.5], ["As", "1d", 0, 0, 0.5], ["As", "2g", 0, 0.5, 0.8724]], "relaxed_in": "r²SCAN", "starting_structure": "a calculated one from the Alexandria database"}, "values": {"unscreened_plasma_energy_of_free_electrons_eV": 3.4, "least_unscreened_plasma_energy_over_polarisations_eV": 2.98, "polarisation_of_plasmon_and_onset": "across c", "lowest_plasmon_eV": 13.72, "interband_onset_eV": null, "reflectance_percent": {"450 nm": 45, "550 nm": 52, "633 nm": 57, "650 nm": 57}, "permittivity_at_633_nm": {"ε1": -4.3, "ε2": 15}, "interband_ε2": {"0.5 eV": 61, "0.75 eV": 51, "1 eV": 31, "1.25 eV": 26, "1.5 eV": 21, "2 eV": 14, "3 eV": 7.4, "5 eV": 6.2}, "plasmonic_quality_−ε1/ε2_at_633_nm": 0.29, "colour_CIELAB": {"L*": 78, "a*": 1, "b*": 8, "C*": 8}, "sunlight_absorbed_by_an_opaque_piece_percent": 43, "daylight_through_a_10_nm_film_percent": 34, "width_of_hyperbolic_range_eV": 0.0, "absorption_of_a_small_sphere_in_water_um2_per_um3": {"400 to 700 nm": 25, "700 to 1350 nm": 5.8}, "mean_interband_ε2_from_800_to_2500_nm": 36}, "ground_state": {"method": "r²SCAN", "program": "dft", "energy_above_hull_meV_per_atom": 73, "magnetic_order": "none"}, "notes_on_the_results": {"notes": ["The free electrons' plasma energy is 3.40 eV (3.6 across c and 3.0 along c). The plasmon is given for light polarised across c, where the crystal conducts best. That polarisation's ε₁ first rises through zero at 2.84 eV, but with an ε₂ of 8.1 that is too damped to count as a plasmon. The lowest zero that is sharp, or has little loss, is the plasmon at 13.72 eV.", "For light polarised across c, the ε₂ of the transitions between bands is already over 1 at 0.3 eV, the lowest energy that is looked at, so no onset is given. A clear window, in which it stays under 1 just above the plasmon, is looked for only where the plasmon lies under 5 eV.", "At 633 nm, by axis, ε is −1.7 + 16i across c and −9.5 + 12i along c. Depending on the polarisation, it reflects 52% across c and 65% along c, a contrast of 13 points.", "Between 0.5 and 5 eV, a small sphere of it in water absorbs with its most prominent peak at 3.28 eV, where its cross-section for each volume is 46 μm² per μm³ and ε is −1.3 + 4.2i for the polarisation that absorbs most. The sphere's plasmon needs ε₁ near −3.5 and a small ε₂.", "From 2.84 eV to 3.22 eV, ε₁ is negative for one polarisation and positive for another, and that is the widest of several such stretches. But to count as hyperbolic it has to be larger in size than ε₂ in both, and no such range is 0.05 eV wide. Within that stretch it comes nearest at 3.04 eV, where ε is 1.6 + 8.3i across c and −3.0 + 6.1i along c."]}, "run_times": {"this_property": ["r²SCAN single point with independent-particle optics (10 atoms, 294 k-points, 147-point k-mesh for the optics, 162 bands, k·p interpolation between the k-points): 79 s on 4 vCPUs (AMD EPYC)."]}}